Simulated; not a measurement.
{"what": "Modifying a surface, as before an etch: N replaced by 2 O, on bare NbN(100)", "coverage": "4 exchanges in the cell, which is 5.2 per nm², or 1/2 for each (1×1) cell of the unreconstructed face", "series": "The coverage changes, through 1, 2, 4, 6 and 8 in the cell.", "method": "Plane-wave PAW DFT in our DFT code, with a smooth cutoff centred on 570 eV, a shifted 4×4 mesh, a dipole correction, and Gaussian smearing of 0.2 eV, extrapolated to zero. Slabs and gases were relaxed in r²SCAN+rVV10. RPBE and rev-vdW-DF2 are single points on the r²SCAN+rVV10 structures and lattice, and of those only rev-vdW-DF2 has dispersion. The cell keeps the untreated lattice, so a modified layer can be strained. Energies have no zero-point, thermal or spin–orbit terms, and none is a barrier. Each slab's energy had a search for lower electronic states, spin-polarised ones included. Each gas is the lowest of a few shapes, in each functional's own lowest spin, which needn't be the measured ground state.", "starting_surface": "Nb₃₂N₃₂, over 77.5 Å². The slab was cut from the bulk crystal, with 4 atomic layers. The lowest 2 are held at the bulk's places.", "search": "Basin hopping with short anneals, on the learned potentials PET-MAD-XS and PET-MAD-S (1.6), which have no spin, tried 12,707 structures, with the added atoms on the surface, in its bonds and beneath it. From the lowest, 200 more were tried on another learned potential. The lowest structures on like materials were also tried here, first on a learned potential. The surface's own atoms could move, but none was added or lost beyond the exchange, which fixes only the net composition. A structure didn't count if a molecule had come off, if two like added atoms had bonded, if one lay among the held atoms, or if it stood over 6 Å above the starting top. DFT calculated 19 of them and relaxed 7, with PET-MAD-S choosing the optimiser's steps. DFT ranked them without spin, apart from the few that had a search for lower states, and then tried 17 of the others again with spin. The lowest in this cell needn't be the real surface's form, nor one that it can reach.", "known_errors": "This surface's values haven't been checked against measurements. On elemental metals, r²SCAN+rVV10 overbound 14 measured adatoms by a mean 12% of their bonds (0.41 eV), and RPBE erred by 5%. Against nine measured enthalpies of reactions among main-group gases, the bare electronic energies were off by a mean 2% (0.16 eV) in r²SCAN+rVV10, 8% in RPBE, 5% in rev-vdW-DF2 and 2% in HSE06. Against four of tungsten's fluorides, which also lack spin–orbit coupling, r²SCAN+rVV10 overbound by a mean 7% (0.9 eV). Removal energies haven't been checked against measurements, and aren't etch rates. They can jump by several eV between coverages, with how well the hole heals. Of about 1,600 whose remaining atoms another calculation also reached, a fifth were over 10% lower with the rest in its lowest known form. RPBE's removal energies can be far below the others'. In one test each on Si, TiN and HfO₂, relaxing the slabs in RPBE at its own volume raised them by 1, 5 and 19% (up to 0.65 eV), which closed under a fifth of that difference. A second search, twice as hard and from another seed, ended over 0.05 eV a cell above or below the first in 3 of 78 plain overlayers, and in 33 of 76 rebuilt layers. Those 33 differed by a median 3% of the mean reaction energy (0.04 eV), and four by over 10%. On the same structures and one k-point, VASP differed from our DFT code by a mean 0.7% in both 173 reaction energies (0.01 eV) and 100 removal energies (0.03 eV). Lower structures can still have been missed. A rebuilt layer's shift of levels depends on the structure that its search ended in, which all the methods share. In 76 such layers a second search moved it by a mean 22% (0.24 eV) in r²SCAN+rVV10, and by up to 2 eV, with a change of sign. It moved 78 plain overlayers' shifts by a mean 4%, and seven of those by 0.05 to 0.5 eV.", "doubts": ["Some of these results are doubtful; see the notes after them."], "lowest_structure_in_r²SCAN+rVV10": "Back bonds broken in the cell, besides those of the atoms that were exchanged: 8. Added atoms that lie beneath a neighbour: 0. Atoms other than H, N, O, S and halogens that lie over 1.2 Å from the starting places that they best match: 4 Nb (up to 1.9 Å). New bonds among the surface's own atoms: 2 Nb–N.", "reaction_energies_eV (negative is downhill)": [{"reaction": "N(surface) + 2 H₂O(g) → 2 O(surface) + NH₃(g) + 1/2 H₂(g)", "mean_from_the_starting_surface": {"r²SCAN+rVV10": -1.92, "RPBE": -1.48, "rev-vdW-DF2": -1.6}, "methods_on_its_sign": "they agree", "mean_from_2_to_4_in_the_cell": {"r²SCAN+rVV10": -2.39, "RPBE": -2.13, "rev-vdW-DF2": -2.03}}, {"reaction": "N(surface) + O₂(g) → 2 O(surface) + 1/2 N₂(g)", "mean_from_the_starting_surface": {"r²SCAN+rVV10": -5.89, "RPBE": -5.4, "rev-vdW-DF2": -5.61}, "methods_on_its_sign": "they agree"}], "taking_off_an_atom": {"about": "The energy to take one atom of the surface into the gas, alone or with ligands from within 5 Å. PET-MAD-S ranked up to 12 unlike atoms that have enough within that reach, mostly with only their own and the nearest others, and DFT relaxed what the easiest of those left behind. That had no further search, so each value is an upper bound on its reaction's energy in this cell. A lone atom was taken from a modified site. Bonds and moves are net changes, since a like atom can drop into the hole. Only these products were tried.", "from_this_surface": [{"leaves_as": "Nb(g)", "its_unpaired_electrons_in_r²SCAN+rVV10": 5, "energy_eV": {"r²SCAN+rVV10": 9.92, "RPBE": 8.77, "rev-vdW-DF2": 10.44}, "methods_on_the_sign": "they agree", "bonds_cut": {"Nb–N": 3, "Nb–O": 2}, "atoms_tried": 3, "largest_move_of_the_rest_Å": 0.43}, {"leaves_as": "NbO₂(g)", "its_unpaired_electrons_in_r²SCAN+rVV10": 1, "energy_eV": {"r²SCAN+rVV10": 9.05, "RPBE": 6.67, "rev-vdW-DF2": 8.52}, "methods_on_the_sign": "they agree", "bonds_cut": {"Nb–N": 3, "Nb–O": 4}, "its_ligands": "It had 2 of its 2 ligands already.", "atoms_tried": 3, "largest_move_of_the_rest_Å": 0.98}, {"leaves_as": "NO(g)", "its_unpaired_electrons_in_r²SCAN+rVV10": 1, "energy_eV": {"r²SCAN+rVV10": 8.32, "RPBE": 6.81, "rev-vdW-DF2": 8.02}, "methods_on_the_sign": "they agree", "bonds_cut": {"Nb–N": 5, "Nb–O": 2}, "its_ligands": "It had none of its 1 ligand, and took 1 from other atoms.", "atoms_tried": 2, "largest_move_of_the_rest_Å": 0.34}], "from_the_starting_surface": [{"leaves_as": "Nb(g)", "its_unpaired_electrons_in_r²SCAN+rVV10": 5, "energy_eV": {"r²SCAN+rVV10": 8.64, "RPBE": 7.92, "rev-vdW-DF2": 9.38}, "methods_on_the_sign": "they agree", "bonds_cut": {"Nb–N": 5}, "atoms_tried": 1, "largest_move_of_the_rest_Å": 0.2}]}, "the_modified_layer": {"about": "All in r²SCAN+rVV10, as means over each group. For the surface's own atoms, two numbers are the values before and after the modification. Bonds are judged by distance. A back bond joins two of the starting surface's atoms, other than H and terminal groups, and counts as broken once it's 25% longer or another atom has gone into it. ICOHP (more negative for a stronger covalent bond, and not a bond energy) and the bond order ICOBI come from our DFT code's own, still provisional projection, and compare only between bonds of the same elements. Bader's charges are left out where their basins are in doubt. Löwdin's depend on the projection, and show only trends.", "added_atoms": [{"atoms": "4 O, bonded to 3 Nb", "height_over_those_Å": 0.93, "Bader_charge_e": -1.22, "Löwdin_charge_e": -0.68, "O–Nb": {"length_Å": 2.09, "range_Å": [2.05, 2.15], "ICOHP_eV": -4.19, "ICOBI": 0.57}}, {"atoms": "4 O, bonded to 2 Nb", "height_over_those_Å": 1.04, "Bader_charge_e": -1.1, "Löwdin_charge_e": -0.58, "O–Nb": {"length_Å": 1.904, "ICOHP_eV": -6.55, "ICOBI": 0.91}}], "lowest_and_highest_added_atom_over_the_starting_top_Å": [1.0, 1.75], "mean_distance_to_the_nearest_like_added_atom_Å": {"O": 2.84}, "the_surface's_atoms": [{"atoms": "4 Nb, bonded to 2 O of the added atoms", "rise_Å": 0.13, "Bader_charge_e": [1.81, 1.98], "change_of_Löwdin_charge_e": 0.18, "back_bonds_an_atom": {"before": 5.0, "kept": 3.5, "broken": 0.5, "lost_in_the_exchange": 1.0}, "kept_back_bonds": {"to": "N", "length_Å": [2.175, 2.168], "ICOHP_eV": [-3.85, -3.79], "ICOBI": [0.589, 0.561]}}, {"atoms": "4 Nb, bonded to 3 O of the added atoms", "rise_Å": 0.86, "Bader_charge_e": [1.81, 2.37], "change_of_Löwdin_charge_e": 0.46, "back_bonds_an_atom": {"before": 5.0, "kept": 2.0, "broken": 1.5, "lost_in_the_exchange": 1.5}, "kept_back_bonds": {"to": "N", "length_Å": [2.229, 2.115], "ICOHP_eV": [-3.53, -4.4], "ICOBI": [0.522, 0.62]}}], "broken_back_bonds_in_the_cell": 8}, "levels_eV": {"work_function_before_and_after": {"r²SCAN+rVV10": [3.18, 5.16], "RPBE": [3.0, 4.9], "rev-vdW-DF2": [3.56, 5.32]}, "its_change": {"r²SCAN+rVV10": 1.99, "RPBE": 1.9, "rev-vdW-DF2": 1.77}}, "other_structures": {"others_that_r²SCAN+rVV10_relaxed_to_within_0.01_to_0.2_eV_a_cell": 3, "some_with_other_sites_or_bonds (which needn't be the next lowest)": [{"r²SCAN+rVV10_energy_above_this_one_eV_a_cell": 0.29, "added_atoms": "4 O bonded to 4 Nb; 2 O bonded to 2 Nb, with at least one of those over 0.6 Å above it; 1 O bonded to 1 Nb; 1 O bonded to 2 Nb. Broken bonds of the surface's own: 1."}, {"r²SCAN+rVV10_energy_above_this_one_eV_a_cell": 3.14, "added_atoms": "4 O bonded to 1 Nb; 4 O bonded to 5 Nb. Broken bonds of the surface's own: 0."}]}, "structure": {"about": "Relaxed in r²SCAN+rVV10, in Cartesian Å, and without its 32 deepest atoms.", "cell": [[8.805, 0.0, 0.0], [0.0, 8.805, 0.0], [0.0, 0.0, 26.0]], "added": ["O 2.23 2.23 10.51", "O 6.63 6.63 10.51", "O 4.47 0.07 10.20", "O 0.07 4.47 10.20", "O 8.28 1.75 9.75", "O 3.88 6.15 9.75", "O 6.15 3.88 9.75", "O 1.75 8.28 9.75"], "others": ["Nb 1.00 3.08 9.32", "Nb 5.41 7.48 9.32", "Nb 7.48 5.41 9.31", "Nb 3.08 1.00 9.31", "Nb 2.27 6.67 8.60", "Nb 6.67 2.27 8.60", "Nb 4.45 4.45 8.57", "Nb 0.05 0.05 8.57", "N 6.69 0.08 8.45", "N 4.48 2.28 8.45", "N 0.08 6.68 8.45", "N 2.28 4.48 8.45", "N 1.50 1.50 7.94", "N 5.90 5.91 7.94", "Nb 6.62 4.49 6.54", "Nb 2.21 0.09 6.54", "Nb 0.09 2.21 6.54", "Nb 4.49 6.62 6.54", "N 6.69 2.28 6.45", "N 2.28 6.68 6.45", "N 4.36 4.36 6.42", "N 8.76 8.76 6.42", "Nb 2.13 4.46 6.40", "Nb 6.53 0.06 6.40", "Nb 0.06 6.53 6.40", "Nb 4.46 2.12 6.40", "N 4.40 8.80 6.35", "N 8.80 4.40 6.35"]}, "notes_on_the_results": {"doubts": ["In r²SCAN+rVV10 the work function of the slab's held back has moved by -0.21 eV (6%), so the slab is thin for this layer."]}, "run_times": ["r²SCAN+rVV10 relaxation of the starting surface in our DFT code, with other functionals' single points (64 atoms): 2,398 s on 16 vCPUs (Intel Xeon).", "r²SCAN+rVV10 relaxations of a gas in our DFT code, with other functionals' single points, 8 runs (1 to 4 atoms): 29 to 966 s each on 8 vCPUs (AMD EPYC, Intel Xeon).", "relaxations with the treatment undone, on the learned potential PET-MAD-S (1.6): 44 s on 32 vCPUs (AMD EPYC 9755).", "r²SCAN+rVV10 relaxations of the surfaces that products leave behind, in our DFT code, with other functionals' single points, 2 runs (63 to 65 atoms): 1,122 to 3,762 s each on 32 vCPUs (AMD EPYC 9755, Intel Xeon 6975P-C).", "basin hopping on the learned potentials PET-MAD-XS and PET-MAD-S (1.6), 2 runs (68 atoms): 1,208 to 1,306 s each on 16 vCPUs (AMD EPYC, Intel Xeon).", "random changes to structures, with no calculation: 7 s on 4 vCPUs (AMD EPYC).", "relaxations with a learned potential, and not DFT, 2 runs (68 atoms): 2 to 10 s each on one shared H100.", "r²SCAN+rVV10 relaxations of a coverage's candidates in our DFT code, with other functionals' single points, 2 runs (68 atoms): 2,970 to 6,250 s each on 32 vCPUs (AMD EPYC 9755, Intel Xeon 6975P-C)."]}